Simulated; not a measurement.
{"formula": "Zn2(HPO3)2·5H2O", "space_group": "P-1", "property": "refractive index and optical absorption", "method": {"name": "r²SCAN by independent particles, moved to HSE06's gap, without excitons, local fields, phonons or spin–orbit coupling", "program": "dft", "known_error": "In our tests on 54 crystals with direct gaps over 1.2 eV, it missed the refractive index measured below the gap by 3% on average, while Abbe numbers were about a quarter too high, and absorption near the edge was often only half the measured."}, "notes": ["The onsets share the error of HSE06's gap. In our tests on 19 crystals other than halides to which it gave over 6 eV, HSE06 missed the measured gap, mostly an edge of absorption, by 0.65 eV on average, and was usually too narrow.", "The remaining notes are on the crystal's structure and ground state.", "The gap in r²SCAN is typically 20 to 30% too narrow, by our tests."], "structure": {"cell": {"a": 7.474, "b": 7.585, "c": 9.42, "alpha": 88.95, "beta": 89.93, "gamma": 85.75}, "sites": [["Zn", "1a", 0, 0, 0], ["Zn", "1h", 0.5, 0.5, 0.5], ["Zn", "2i", -0.0023, 0.4998, 0.2496], ["H", "2i", 0.0393, 0.0843, 0.2595], ["H", "2i", 0.0301, 0.879, 0.2728], ["H", "2i", 0.2316, 0.1124, 0.4813], ["H", "2i", 0.2397, 0.2333, 0.9475], ["H", "2i", 0.2443, 0.7376, 0.6046], ["H", "2i", 0.3399, 0.0556, 0.9004], ["H", "2i", 0.4036, 0.6623, 0.978], ["H", "2i", 0.4052, 0.398, 0.7613], ["H", "2i", 0.3877, 0.0493, 0.1619], ["H", "2i", 0.387, 0.6015, 0.2489], ["H", "2i", 0.425, 0.8116, 0.658], ["H", "2i", 0.468, 0.9044, 0.2663], ["P", "2i", 0.1375, 0.2794, 0.4864], ["P", "2i", 0.2287, 0.6061, 0.9872], ["O", "2i", 0.0053, 0.7187, 0.6333], ["O", "2i", 0.0535, 0.2892, 0.6344], ["O", "2i", 0.0779, 0.9731, 0.2139], ["O", "2i", 0.094, 0.7562, 0.9479], ["O", "2i", 0.2184, 0.4587, 0.8767], ["O", "2i", 0.2137, 0.5341, 0.1395], ["O", "2i", 0.2586, 0.1076, 0.9733], ["O", "2i", 0.2601, 0.424, 0.4538], ["O", "2i", 0.3741, 0.7319, 0.5915], ["O", "2i", 0.4917, 0.0175, 0.2218], ["O", "2i", 0.4921, 0.6436, 0.2971]], "relaxed_in": "r²SCAN", "starting_structure": "a measured one from the Crystallography Open Database"}, "values": {"refractive_index_at_long_wavelengths": 1.52, "electronic_permittivity": 2.32, "refractive_index_at_589_nm": 1.53, "birefringence_at_long_wavelengths": 0.005, "birefringence_at_589_nm": 0.006, "abbe_number": 72, "onset_of_direct_absorption_at_1_per_μm_eV": 7.61, "onset_above_band_gap_eV": 0.54, "onset_of_direct_absorption_at_10_per_μm_eV": 8.02, "direct_absorption_at_589_nm_per_μm": 0, "efficiency_of_an_ideal_solar_cell_0.5_μm_thick_by_direct_absorption_percent": 0.0}, "ground_state": {"method": "r²SCAN", "program": "dft", "energy_above_hull_meV_per_atom": 10, "magnetic_order": "none"}, "notes_on_the_results": {"notes": ["Every transition is moved up by 1.34 eV, which makes the least direct gap 7.11 eV, as in HSE06. The band gap in HSE06 is 7.07 eV, and without phonons nothing is absorbed between the two.", "The transition across r²SCAN's least direct gap, at Γ, is forbidden or nearly so: its Kane energy 2|p|²/m is under 0.01 eV. The first transition at that point whose mean Kane energy is 1 eV or more lies 1.09 eV higher.", "Direct absorption that is under 1 per μm, but can still matter in a thick piece, begins at the least direct gap of 7.11 eV.", "Some polarisation reaches 1 per μm at 7.56 eV, and at 7.82 eV all of them do, a spread of 0.26 eV. The first polarisation lies at 30° from a and the last at 10° from c, 90° apart.", "Up to 14 eV, the mean ε₂, smoothed, has a peak of 1.9 at 11.1 eV."]}, "run_times": {"this_property": ["HSE06 single point with band energies (54 atoms, 12 k-points, bands at 7 k-points): 52 s on 16 vCPUs (AMD EPYC).", "r²SCAN single point with independent-particle optics, 2 runs (54 atoms, 36 k-points): 39 s (1 k-point for the optics, 94 empty bands) and 9.7 min (138 empty bands) on 16 vCPUs (AMD EPYC).", "Together these used 3.0 vCPU-hours."]}}